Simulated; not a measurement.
{"title": "Selective deposition: a molecule's loss from a full layer of tBuCOOH [pivalic acid] on methylated amorphous SiO₂ (a model of SiOCH), with 2.8 Si–CH₃ and 1.4 OH per nm², by H₂ [hydrogen]", "notation": "A star marks what is bound to the surface. Where an atom or a bond is called the face's, it may be the layer's.", "scope": "Only a few sorts of loss were searched, and “the by-product” is whatever leaves the layer. No other isomer of what leaves was searched.", "series": [{"series": "Selective deposition: a molecule's loss from a layer of tBuCOOH [pivalic acid] on each surface, by H₂ [hydrogen]", "what_changes": "the surface"}, {"series": "Selective deposition: a molecule's loss from a layer of each inhibitor on methylated amorphous SiO₂ (a model of SiOCH), with 2.8 Si–CH₃ and 1.4 OH per nm², by H₂ [hydrogen]", "what_changes": "the inhibitor"}, {"series": "Selective deposition: a molecule's loss from a layer of tBuCOOH [pivalic acid] on methylated amorphous SiO₂ (a model of SiOCH), with 2.8 Si–CH₃ and 1.4 OH per nm², by each co-reactant", "what_changes": "the co-reactant"}], "method": {"slab": "The slab was cut from a glass that the learned potential PET-MAD-S 1.6 quenched from the melt, and that r²SCAN+rVV10 relaxed to zero stress. Its lower part is held, and the cut bonds there are capped with H or OH. That potential chose which silanols to condense, and CH₃ then took the place of four of the six OH that were left. One OH lies in the open, and the other is sheltered, on a Si that also bears a CH₃. r²SCAN+rVV10 relaxed that, and found none of a learned potential's annealed forms lower. It carries a layer of C₅H₉O₂ from tBuCOOH, held by O–Si bonds, in place of some of the face's OH (tBuCOOH + OH* → C₅H₉O₂* + H₂O), with 1 in the cell, or 0.7 per nm². Learned potentials proposed that packing, and it's full by our own criterion. For each sort of loss up to three molecules were tried, from the half that the potential finds better held (or the nearest pairs, for a disulfide), and the easiest is given. A weaker one may go sooner, and the last ones later. For this record DFT relaxed all but the 34 held atoms of the slab's 123 (Si₂₉C₉H₂₈O₅₇), in a periodic cell of 12.05 by 12.04 Å at 91° (1.45 nm²) that is 30 Å high.", "dft": "Plane-wave PAW DFT, with a cutoff of 540 eV (around which the plane waves fade out), the Γ point alone, Gaussian smearing of 0.01 eV and a dipole correction. Each gas is one molecule in a box, at the same cutoff. Structures were converged on r²SCAN+rVV10's own forces, to 0.03 eV/Å unless a doubt says otherwise, by our optimiser, in which a learned potential only chooses the next point. Each energy is then a single point with a search for lower electronic states, magnetic ones included. The values in HSE06-D3(BJ), optB88-vdW, rev-vdW-DF2 and ωB97M-V are such single points on r²SCAN+rVV10's structures, and not those methods' own minima or saddles.", "search_for_poses": "The bound state is the lowest unreacted one that the searches for reactions met, so only places near the reacting sites were tried.", "search_for_reactions": "The sorts of reaction were chosen by rule, from the molecule's groups and the face's sites. Each was searched with the potential PET-MAD (PET-MAD-S 1.6, learned from r²SCAN without spin), with D3(BJ) added, from many docked starts at a few sites of each kind, by climbing from half-made bonds and by driving them. DFT followed the likeliest paths of the likeliest sorts, going by their tops and by how firmly their products are held. A product is its own path's, and a lower one may lie at another site. A saddle has a negative curvature in DFT, and was followed down on both sides. No barrier was searched for between the gas, the bound state and a path's own start. A lower path, or another reaction altogether, may exist.", "warnings": "The optimiser's points go through the program's interface for dynamics, which can warn of a trajectory's energy whenever the search jumps to an unrelated structure. A real change of electronic state at a given structure shows against its single point, and is then listed as a doubt.", "states": "All of these are r²SCAN+rVV10's, unless a key names another method. An atom's number is its place in the cell, and a bonded neighbour is any atom within about 1.3 times the sum of the covalent radii, which at a saddle can be a mere contact. Energies count from the surface before the step, with any arriving gas far away. An imaginary wavenumber is from DFT's curvature along a direction that the optimiser's model gave, so its size is a lower limit. A slab's gap and edges are those of the whole thin slab at its k-points, surface states and underside included, so they aren't the material's own. Where a molecule has no bound empty level, its LUMO is a state of its box. The dipole is the whole cell's, and is positive where its positive end is on top. Lists of vibrations hold the other atoms still, and so can give a smaller imaginary one. Positions are those of the molecule and the atoms that hold it, with the vacuum along +z."}, "known_errors": ["This method's transition states missed our check against measurements: r²SCAN+rVV10 put 18 of 19, mostly of small molecules on silicon and metals, lower against the gas than experiments do, and was off by 0.38 eV on average (76% of their mean size, or 3.7 decades in a rate at 250 °C), and rev-vdW-DF2 by 0.30 eV (59%). A second check judged r²SCAN+rVV10's mean errors by pass marks that we fixed beforehand. Its measurements are mostly of small molecules, and its desorptions mostly of weakly bound ones, near 200 K. The 55 free-energy barriers to desorption from metals were 22% off, mostly too high, which passes, but is no better than guessing one value for all (rev-vdW-DF2 was 30% off, mostly too low, and misses). Without Au and Ag r²SCAN+rVV10's error is 32%, which would miss. The 31 on bare oxides and graphite were 18% off, which passes (rev-vdW-DF2 was 29% off, and misses). The 20 prefactors of desorption were 1.5 decades off, mostly too high, which only just passes, but is no better than guessing one value for all. The 16 free-energy barriers to a first reaction on metals were 26% off, mostly too low, which misses (rev-vdW-DF2 was 26% off, mostly too low, and misses). The 14 free-energy barriers to a layer's decomposition on metals were 51% off, mostly too high, which misses, and is no better than guessing one value for all (rev-vdW-DF2 was 50% off, and misses). The worst was four times too high, in a perfect layer that left its fragments no free site, and 3 more layers gave no value. The 10 chances that a precursor reacts at a collision were 4.2 decades off, too high in 8, which misses, and is no better than guessing one value for all (rev-vdW-DF2 was 4.0 decades off, too high in 8, and misses). About half of those references are our estimates from the dose that saturates a face, whereas the calculation is for its best site. The 12 chances that H₂ or CH₄ reacts at a collision with a metal were 1.6 decades off, too high in 12, which passes (rev-vdW-DF2 was 1.0 decades off, too high in 10, and passes). The 43 full layers' densities were 27% off, which misses. On metals the outcome was right for 42 of 43 molecules that react on heating, and 18 of 27 that leave whole, which misses. Another 5 of its slowest cases hadn't ended. No rate was checked for a precursor of Mo, Ru or Hf, on a native oxide, or for any precursor on a layer.", "Outside the rates, energies are electronic ones, extrapolated to no smearing, with no zero-point, thermal or entropy terms and no spin–orbit coupling. They hold for this slab and coverage, and the slab's size wasn't varied for this case.", "The layer is one small, perfect patch, and its neighbours' rearranging adds noise to every energy. A molecule beside a gap, a step or an earlier loss may go much sooner. One that has made further bonds to the face or to its neighbours, which this layer leaves out, may go much later.", "These are calculated steps on ideal slabs, and no forecast of whether or where a film grows, even where the methods agree. A rule that we built on such steps called 22 of 50 published cases of selective deposition rightly (44%), where always saying “no selectivity” gets 25.", "The SiOCH slab may not be in its lowest form. "], "doubts": ["This is one patch of 1.5 nm² of one glass, whose sites differ from each other and from other patches'. It has strained small rings, and hollows about 5 Å deep. Its methyls are all on top, where a real low-k film also has them inside, and often pores."], "binding": {"value": {"quantity": "adsorption energy, which is negative where it binds. With its sign turned it's the barrier to desorption, if none lies in the way of adsorption", "eV": {"r²SCAN+rVV10": -0.08, "HSE06-D3(BJ)": -0.11, "optB88-vdW": -0.15, "rev-vdW-DF2": -0.11, "ωB97M-V": -0.1}, "agreement": "The slab's 5 methods with dispersion agree on the sign, and span 0.07 eV, about a value near zero."}, "held_by": "no bond or hydrogen bond, going by distances", "shortest_distances_Å": {"its H to the face's O": 2.91}, "states": {"the surface alone": {"bonded_neighbours_Å": {"O77": "Si69 1.61, Si74 1.62", "H120": "C110 1.09"}, "bader_charges_e": {"O77": -1.68, "H120": 0.0}, "gap_eV": {"r²SCAN+rVV10": 5.59, "HSE06-D3(BJ)": 6.64}, "band_edges_from_the_vacuum_eV": {"r²SCAN+rVV10": {"highest_filled": -6.62, "lowest_empty": -1.03}, "HSE06-D3(BJ)": {"highest_filled": -7.49, "lowest_empty": -0.85}}, "dipole_e_Å": 0.18}, "the free molecule": {"bonded_neighbours_Å": {"H124": "H125 0.74", "H125": "H124 0.74"}, "bader_charges_e": {"H124": 0.0, "H125": 0.0}, "homo_lumo_gap_eV": {"r²SCAN+rVV10": 10.91, "HSE06-D3(BJ)": 11.49}}, "the bound molecule": {"bonded_neighbours_Å": {"O77": "Si69 1.61, Si74 1.62", "H120": "C110 1.09", "H124": "H125 0.74", "H125": "H124 0.74"}, "bader_charges_e": {"O77": -1.68, "H120": 0.0, "H124": -0.01, "H125": 0.01, "sum over the atoms from the gas": 0.0}, "gap_eV": {"r²SCAN+rVV10": 5.61, "HSE06-D3(BJ)": 6.68}, "dipole_e_Å": 0.17}}, "vibrations": {"method": "r²SCAN+rVV10, harmonic, with imaginary wavenumbers written as negative", "moving_atoms": "H2", "zero_point_energy_less_the_reactants_eV": 0.04, "wavenumbers_per_cm": [4390, 221, 152, 125, 92, 33]}, "positions_Å": "Si69 18.18 -0.80 14.41; Si74 19.40 1.87 14.90; O77 18.25 0.73 14.93; C110 14.32 0.23 17.56; H120 14.85 1.07 17.11; H124 15.59 2.96 14.70; H125 15.77 2.24 14.82"}, "reactions": [{"sort": "the group's replacement by the co-reactant", "equation": "C₅H₉O₂* + H₂ → tBuCOOH + H*", "reacting_bonds": {"where_the_path's_search_began": "at a Si atom bonded to four O, for the first molecule that was tried", "bonds_to_form": ["H125–O114", "H124–Si71"], "bonds_to_break": ["H124–H125", "O113–Si71"]}, "outcome": "One saddle was found on the path.", "values": [{"quantity": "barrier, from the bound molecule to the highest saddle", "eV": {"r²SCAN+rVV10": 1.74, "HSE06-D3(BJ)": 1.76, "optB88-vdW": 1.83, "rev-vdW-DF2": 1.72, "ωB97M-V": 1.96}, "agreement": "The slab's 5 methods with dispersion span 0.24 eV, or 14% of r²SCAN+rVV10's value."}, {"quantity": "energy of the highest saddle, from the reactants apart", "eV": {"r²SCAN+rVV10": 1.66, "HSE06-D3(BJ)": 1.65, "optB88-vdW": 1.69, "rev-vdW-DF2": 1.61, "ωB97M-V": 1.85}, "agreement": "The slab's 5 methods with dispersion agree on the sign, and span 0.24 eV, or 14% of r²SCAN+rVV10's value."}, {"quantity": "reaction energy with all the products on the surface, from the reactants apart", "eV": {"r²SCAN+rVV10": 0.82, "HSE06-D3(BJ)": 0.7, "optB88-vdW": 0.78, "rev-vdW-DF2": 0.74, "ωB97M-V": 0.81}, "agreement": "The slab's 5 methods with dispersion agree on the sign, and span 0.12 eV, or 15% of r²SCAN+rVV10's value."}, {"quantity": "reaction energy with the by-product in the gas, from the reactants apart", "eV": {"r²SCAN+rVV10": 1.22, "HSE06-D3(BJ)": 1.12, "optB88-vdW": 1.28, "rev-vdW-DF2": 1.07, "ωB97M-V": 1.23}, "agreement": "The slab's 5 methods with dispersion agree on the sign, and span 0.21 eV, or 17% of r²SCAN+rVV10's value."}, {"quantity": "desorption energy of the by-product, which includes the surface's relaxation afterwards, with no barrier searched for", "eV": {"r²SCAN+rVV10": 0.4, "HSE06-D3(BJ)": 0.41, "optB88-vdW": 0.5, "rev-vdW-DF2": 0.33, "ωB97M-V": 0.42}, "agreement": "The slab's 5 methods with dispersion agree on the sign, and span 0.17 eV, or 42% of r²SCAN+rVV10's value."}], "states": [{"state": "the path's start", "is": "a minimum", "energy_eV": -0.08, "lengths_Å": {"H125–O114": 3.23, "H124–Si71": 5.78, "H124–H125": 0.74, "O113–Si71": 1.66}, "bonded_neighbours_Å": {"Si71": "O78 1.60, O65 1.61, O66 1.63, O113 1.66", "O113": "C112 1.36, Si71 1.66", "O114": "C112 1.21", "H124": "H125 0.74", "H125": "H124 0.74"}, "bader_charges_e": {"Si71": 3.35, "O113": -1.42, "O114": -1.23, "H124": -0.01, "H125": 0.01, "sum over the atoms from the gas": 0.0}, "gap_eV": {"r²SCAN+rVV10": 5.61, "HSE06-D3(BJ)": 6.68}, "dipole_e_Å": 0.17}, {"state": "the saddle", "is": "a saddle", "energy_eV": 1.66, "lengths_Å": {"H125–O114": 1.34, "H124–Si71": 1.73, "H124–H125": 0.91, "O113–Si71": 1.8}, "angles_deg": {"H124–H125–O114": 163, "H125–H124–Si71": 101, "O113–Si71–H124": 84}, "imaginary_wavenumber_per_cm": 707, "bonded_neighbours_Å": {"Si71": "O78 1.63, O66 1.65, O65 1.66, O113 1.80, H124 1.73", "O113": "C112 1.30, Si71 1.80", "O114": "C112 1.25", "H124": "H125 0.91, Si71 1.73", "H125": "H124 0.91"}, "bader_charges_e": {"Si71": 3.3, "O113": -1.37, "O114": -1.18, "H124": -0.47, "H125": 0.4}, "gap_eV": {"r²SCAN+rVV10": 5.49, "HSE06-D3(BJ)": 6.72}, "dipole_e_Å": 0.28}, {"state": "the path's end", "is": "a minimum", "energy_eV": 0.82, "lengths_Å": {"H125–O114": 0.97, "H124–Si71": 1.47, "H124–H125": 2.05, "O113–Si71": 3.06}, "bonded_neighbours_Å": {"Si71": "H124 1.47, O78 1.61, O65 1.63, O66 1.65", "O113": "C112 1.21", "O114": "H125 0.97, C112 1.35", "H124": "Si71 1.47", "H125": "O114 0.97"}, "bader_charges_e": {"Si71": 3.25, "O113": -1.24, "O114": -1.15, "H124": -0.71, "H125": 0.59}, "gap_eV": {"r²SCAN+rVV10": 5.39, "HSE06-D3(BJ)": 6.47}, "dipole_e_Å": 0.06}, {"state": "the surface after the step", "is": "a minimum", "lengths_Å": {"H124–Si71": 1.47}, "bonded_neighbours_Å": {"Si71": "H124 1.47, O78 1.62, O65 1.62, O66 1.65", "H124": "Si71 1.47"}, "bader_charges_e": {"Si71": 3.24, "H124": -0.7}, "gap_eV": {"r²SCAN+rVV10": 6.38, "HSE06-D3(BJ)": 7.42}, "band_edges_from_the_vacuum_eV": {"r²SCAN+rVV10": {"highest_filled": -7.72, "lowest_empty": -1.33}, "HSE06-D3(BJ)": {"highest_filled": -8.55, "lowest_empty": -1.13}}, "dipole_e_Å": -0.1}, {"state": "the leaving gas", "is": "a molecule of C₅H₁₀O₂", "lengths_Å": {"H125–O114": 0.97}, "bonded_neighbours_Å": {"O113": "C112 1.20", "O114": "H125 0.97, C112 1.36", "H125": "O114 0.97"}, "bader_charges_e": {"O113": -1.23, "O114": -1.15, "H125": 0.59}, "homo_lumo_gap_eV": {"r²SCAN+rVV10": 5.91, "HSE06-D3(BJ)": 7.02}}], "vibrations_at_its_top": {"method": "r²SCAN+rVV10, harmonic, with imaginary wavenumbers written as negative", "moving_atoms": "C5H11O3Si", "zero_point_energy_less_the_reactants_eV": 0.15, "wavenumbers_per_cm": [3128, 3120, 3113, 3109, 3102, 3096, 3032, 3027, 3021, 2325, 1603, 1582, 1518, 1496, 1493, 1481, 1479, 1468, 1431, 1398, 1378, 1373, 1299, 1246, 1240, 1219, 1102, 1049, 1042, 1025, 964, 952, 945, 912, 816, 799, 743, 706, 622, 579, 569, 482, 402, 374, 358, 348, 336, 319, 287, 268, 262, 211, 193, 159, 136, 85, 49, 43, 32, -707]}, "positions_Å": {"the saddle": "O65 10.69 1.73 13.44; O66 10.61 -0.84 13.86; Si71 10.32 0.61 14.60; O78 8.81 1.14 14.87; C108 10.00 -2.49 17.82; C109 11.12 -1.47 18.04; C110 12.41 -2.18 18.46; C111 10.69 -0.46 19.12; C112 11.34 -0.71 16.76; O113 10.30 -0.13 16.24; O114 12.47 -0.61 16.24; H115 10.24 -3.17 17.00; H116 9.06 -1.99 17.58; H117 9.87 -3.08 18.73; H118 12.24 -2.71 19.40; H119 12.72 -2.90 17.70; H120 13.23 -1.47 18.60; H121 9.78 0.06 18.82; H122 10.51 -0.99 20.05; H123 11.48 0.28 19.30; H124 11.87 1.19 15.09; H125 12.24 0.45 15.45", "the surface after the step": "O65 10.76 1.82 13.42; O66 10.59 -0.81 13.88; Si71 10.32 0.69 14.50; O78 8.77 1.02 14.85; H124 11.13 0.83 15.71"}}], "rates": {"about": "Rates are by transition-state theory, from each named method's energies on r²SCAN+rVV10's structures, with a value for each temperature. The spread is the range of the methods' logarithms. rev-vdW-DF2 and optB88-vdW are close kin, so their agreement shows little. Gases are ideal, with their translation, rigid rotation, symmetry number and spin. Calculated vibrations are r²SCAN+rVV10's harmonic ones, of the whole molecule and of the surface's light atoms that it engages. A small imaginary one counts as real, and any under 50 cm⁻¹ is raised to that. Every site is taken to cover 0.2 nm², to match the calculated one, to ignore its neighbours and to trap each molecule that strikes it while it's empty. Desorption follows from that by detailed balance. “At once” marks a constant over kT/h, about 10¹³ s⁻¹, where this theory fails and no spread is given. A reaction's rate is how fast an unreacted site is converted for good, if that were its only reaction. A layer's group that leaves as a molecule counts as lost only once it's in the gas. The rate includes the wait for a molecule, so it can't exceed the collisions, and methods that all reach that limit may still differ on the barrier. Tunnelling, other conformers and a weakly bound molecule's free gliding are left out, so the spread isn't the whole error. These are single steps on an ideal face, and not rates of growth.", "celsius": [150, 250, 350, 450], "gas_pressure_Pa": 10, "log10_collisions_with_a_site_per_second": [5.3, 5.2, 5.2, 5.1], "the_whole_molecule": {"vibrations": "calculated", "entropy_of_adsorption_J_per_mol_K_at_250_C_and_1_bar": -57, "desorption": {"log10_prefactor_per_second_at_250_C": 12.0, "arrhenius_activation_energy_eV_at_250_C": {"rev-vdW-DF2": 0.02, "optB88-vdW": 0.06, "HSE06-D3(BJ)": 0.02, "ωB97M-V": 0.01}, "log10_rate_constant_per_second": {"r²SCAN+rVV10": [12.1, 12.0, 12.0, 12.0], "rev-vdW-DF2": [11.8, 11.8, 11.8, 11.8], "optB88-vdW": [11.2, 11.4, 11.5, 11.5], "HSE06-D3(BJ)": [11.7, 11.7, 11.8, 11.8], "ωB97M-V": [11.8, 11.8, 11.8, 11.8], "spread": [0.9, 0.6, 0.5, 0.5]}}, "log10_share_of_sites_taken_if_it_did_not_react": {"r²SCAN+rVV10": [-6.8, -6.8, -6.8, -6.8], "rev-vdW-DF2": [-6.5, -6.6, -6.6, -6.7], "optB88-vdW": [-6.0, -6.2, -6.3, -6.4], "HSE06-D3(BJ)": [-6.4, -6.5, -6.6, -6.6], "ωB97M-V": [-6.5, -6.6, -6.7, -6.7], "spread": [0.8, 0.6, 0.5, 0.4]}}, "reactions": [{"equation": "C₅H₉O₂* + H₂ → tBuCOOH + H*", "vibrations": "calculated", "over_its_transition_state_from_the_bound_molecule": {"log10_prefactor_per_second_at_250_C": 9.1, "arrhenius_activation_energy_eV_at_250_C": {"r²SCAN+rVV10": 1.75, "rev-vdW-DF2": 1.72, "optB88-vdW": 1.84, "HSE06-D3(BJ)": 1.76, "ωB97M-V": 1.96}, "log10_rate_constant_per_second": {"r²SCAN+rVV10": [-11.7, -7.7, -5.0, -3.1], "rev-vdW-DF2": [-11.4, -7.4, -4.8, -2.9], "optB88-vdW": [-12.8, -8.6, -5.8, -3.7], "HSE06-D3(BJ)": [-11.9, -7.9, -5.2, -3.2], "ωB97M-V": [-14.2, -9.8, -6.8, -4.6], "spread": [2.8, 2.4, 2.0, 1.7]}}, "log10_reverse_rate_constant_per_second": {"r²SCAN+rVV10": [2.9, 4.5, 5.7, 6.5], "rev-vdW-DF2": [2.6, 4.3, 5.4, 6.3], "optB88-vdW": [2.1, 3.9, 5.2, 6.1], "HSE06-D3(BJ)": [1.7, 3.6, 4.8, 5.8], "ωB97M-V": [0.4, 2.6, 4.0, 5.1], "spread": [2.5, 1.9, 1.7, 1.4]}, "desorption_of_its_by_product": {"log10_rate_constant_per_second": {"r²SCAN+rVV10": ["at once", "at once", "at once", "at once"], "rev-vdW-DF2": ["at once", "at once", "at once", "at once"], "optB88-vdW": [11.9, 12.8, "at once", "at once"], "HSE06-D3(BJ)": [12.9, "at once", "at once", "at once"], "ωB97M-V": [12.8, "at once", "at once", "at once"]}}, "log10_chance_that_a_colliding_molecule_reacts_before_it_leaves": {"r²SCAN+rVV10": [-23.8, -19.8, -17.1, -15.1], "rev-vdW-DF2": [-23.1, -19.3, -16.6, -14.7], "optB88-vdW": [-24.0, -20.0, -17.2, -15.2], "HSE06-D3(BJ)": [-23.6, -19.6, -16.9, -15.0], "ωB97M-V": [-26.0, -21.6, -18.6, -16.4], "spread": [2.9, 2.3, 2.0, 1.7]}, "log10_rate_per_site_per_second": {"r²SCAN+rVV10": [-18.5, -14.6, -11.9, -9.9], "rev-vdW-DF2": [-17.9, -14.0, -11.4, -9.6], "optB88-vdW": [-18.8, -14.8, -12.1, -10.1], "HSE06-D3(BJ)": [-18.3, -14.4, -11.8, -9.8], "ωB97M-V": [-20.8, -16.4, -13.4, -11.3], "spread": [2.9, 2.4, 2.0, 1.7]}}]}, "run_times": ["r²SCAN+rVV10 relaxation, with the learned potential PET-MAD choosing the steps, 5 runs (108 to 125 atoms): 41 to 119 s each on 16 vCPUs (AMD EPYC, Intel Xeon).", "r²SCAN+rVV10 single point, with a search for lower electronic states, 8 runs (108 to 125 atoms): 49 to 128 s each on 16 vCPUs (AMD EPYC, Intel Xeon).", "r²SCAN+rVV10 relaxation of a molecule in the DFT code, with the learned potential PET-MAD choosing the steps, 2 runs (2 to 17 atoms): 13 to 194 s each on 8 vCPUs (AMD EPYC, Intel Xeon).", "r²SCAN+rVV10 single point of a molecule in the DFT code, with a search for lower electronic states, 2 runs (2 to 17 atoms): 18 to 168 s each on 8 vCPUs (AMD EPYC, Intel Xeon).", "search for the step's paths with the learned potential PET-MAD and D3(BJ) (125 atoms): 1,096 s on 32 vCPUs (AMD EPYC).", "r²SCAN+rVV10 search for saddles and their ends in the DFT code, with the learned potential PET-MAD choosing the steps (125 atoms): 952 s on 16 vCPUs (Intel Xeon).", "anneals by molecular dynamics, and relaxations with a learned potential, and not DFT (108 atoms): 24 s on one shared H100.", "rev-vdW-DF2 single point of a molecule in the DFT code, with a search for lower electronic states, 2 runs (2 to 17 atoms): 10 to 257 s each on 8 vCPUs (AMD EPYC, Intel Xeon).", "optB88-vdW single point of a molecule in the DFT code, with a search for lower electronic states, 2 runs (2 to 17 atoms): 10 to 20 s each on 8 vCPUs (AMD EPYC).", "HSE06-D3(BJ) single point of a molecule in the DFT code, with a search for lower electronic states, 2 runs (2 to 17 atoms): 9 to 356 s each on 8 vCPUs (AMD EPYC, Intel Xeon).", "ωB97M-V single point of a molecule in the DFT code, with a search for lower electronic states, 2 runs (2 to 17 atoms): 25 to 480 s each on 8 vCPUs (AMD EPYC, Intel Xeon).", "rev-vdW-DF2 single point, with a search for lower electronic states (123 atoms): 37 s on 16 vCPUs (AMD EPYC).", "optB88-vdW single point, with a search for lower electronic states (123 atoms): 78 s on 16 vCPUs (AMD EPYC).", "HSE06-D3(BJ) single point, with a search for lower electronic states (123 atoms): 16 s on one H100.", "ωB97M-V single point, with a search for lower electronic states (123 atoms): 34 s on one H100.", "rev-vdW-DF2 single points on 4 structures in the DFT code, with a search for lower electronic states (125 atoms): 162 s on 16 vCPUs (AMD EPYC).", "optB88-vdW single points on 4 structures in the DFT code, with a search for lower electronic states (125 atoms): 239 s on 16 vCPUs (AMD EPYC).", "HSE06-D3(BJ) single points on 4 structures in the DFT code, with a search for lower electronic states (125 atoms): 54 s on one H100.", "ωB97M-V single points on 4 structures in the DFT code, with a search for lower electronic states (125 atoms): 116 s on one H100.", "r²SCAN+rVV10 force constants by finite differences in the DFT code, 10 runs (108 to 125 atoms): 95 to 2,578 s each on 16 vCPUs (AMD EPYC, Intel Xeon).", "r²SCAN+rVV10 force constants by finite differences in the DFT code, 2 runs (2 to 17 atoms): 25 to 454 s each on 8 vCPUs (AMD EPYC)."]}